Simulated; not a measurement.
{"formula": "Y6SiTe5", "space_group": "C2/m", "property": "band gap", "method": {"name": "HSE06, without phonons or spin–orbit coupling, but for the values that name the coupling", "program": "dft", "known_error": "In our tests HSE06 closed several narrow gaps, of up to 0.3 eV, and an optical one of 0.75 eV. A zero can also be false where the real crystal has a lower symmetry."}, "notes": ["The calculation keeps the crystal's symmetry, so it could miss a gap that needs orbitals or charges to order, or atoms to pair."], "structure": {"cell": {"a": 7.488, "b": 12.948, "c": 7.473, "beta": 109.44}, "sites": [["Y", "4i", 0.2235, 0, 0.7641], ["Y", "8j", 0.2281, 0.1523, 0.2299], ["Si", "2a", 0, 0, 0], ["Te", "2d", 0, 0.5, 0.5], ["Te", "4g", 0, 0.3352, 0], ["Te", "4h", 0, 0.1756, 0.5]], "relaxed_in": "r²SCAN+rVV10", "starting_structure": "a calculated one from the Alexandria database"}, "values": {"band_gap_eV": 0.0, "band_gap_with_spin_orbit_eV": 0.0}, "ground_state": {"method": "r²SCAN+rVV10", "program": "dft", "energy_above_hull_meV_per_atom": 0, "band_gap_eV": 0.0, "band_gap_with_spin_orbit_eV": 0.0, "magnetic_order": "none"}, "notes_on_the_results": {"notes": ["When HSE06 is made self-consistent with spin–orbit coupling, there is still no gap."]}, "run_times": {"this_property": ["HSE06 single point with band energies (12 atoms, 60 k-points, bands at 11 k-points): 30 s on 32 vCPUs (AMD EPYC).", "r²SCAN+SOC single point with band energies (12 atoms, 100 k-points, with a search for the band edges over many further k-points): 29 s on 16 vCPUs (AMD EPYC).", "HSE06+SOC single point with band energies (12 atoms, 60 k-points, bands at 4 k-points): 3.3 min on 32 vCPUs (AMD EPYC).", "r²SCAN single point (12 atoms, 3×3×3 k-mesh): 9 s on 4 vCPUs (AMD EPYC).", "r²SCAN single point (12 atoms, 288 k-points): 12 s on 16 vCPUs (AMD EPYC).", "r²SCAN single point with band energies (12 atoms, 135 k-points, bands at 211 k-points): 19 s on 16 vCPUs (AMD EPYC).", "Together these used 2.3 vCPU-hours."]}}